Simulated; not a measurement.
{"formula": "Sr2Ge3O8", "space_group": "C2/m", "property": "pair of antisites", "of": {"defect": "Ge and Sr on each other's sites", "charge": 0}, "method": {"name": "r²SCAN supercell, relaxed in a fixed cell", "program": "dft", "known_error": "It wasn't checked against measurement; in our tests larger cells changed it by up to 0.52 eV, and may change it by more where the two atoms aren't neighbours or leave their sites."}, "notes": ["Only the neutral defect was calculated, though in a crystal with a gap a charged one may cost less.", "An element's sites are numbered in the order in which the structure lists them.", "The remaining notes are on the crystal's structure and ground state.", "The gap in r²SCAN is typically 20 to 30% too narrow, by our tests."], "values": {"energy_to_exchange_two_nearby_atoms_eV": null}, "structure": {"cell": {"a": 11.768, "b": 5.973, "c": 4.969, "beta": 109.83}, "sites": [["Sr", "4i", 0.2778, 0, 0.8312], ["Ge", "2a", 0, 0, 0], ["Ge", "4h", 0, 0.2639, 0.5], ["O", "4i", 0.0936, 0, 0.3969], ["O", "4i", 0.3983, 0, 0.5256], ["O", "8j", 0.0904, 0.218, 0.8828]], "relaxed_in": "r²SCAN", "starting_structure": "a calculated one from the Alexandria database"}, "ground_state": {"method": "r²SCAN", "program": "dft", "energy_above_hull_meV_per_atom": 51, "magnetic_order": "none"}, "notes_on_the_results": {"notes": ["Its energy isn't settled. Of the 13 atoms over 5.1 Å away, it moves 1 by more than the 0.5 Å that is allowed. The largest such move is O's 0.59 Å, so the supercell may be too small for it, or the crystal unstable. The crystal itself has a lower form, into which the defect lets it relax. With both atoms back on their own sites, the supercell of 78 atoms relaxes to 3 meV per atom under the crystal, or 0.21 eV in all. There O has moved furthest, by 0.59 Å, and to within 0.1 Å the space group is P-1. In a supercell of 78 atoms that repeats every 10.1 Å, the calculation gave 2.85 eV for the exchange of Ge2–Sr (3.50 Å). The swap is set against the supercell relaxed without it, which lies 0.21 eV under the undistorted crystal. A lone swap's energy in this crystal may be very different, so nothing here counts as a value. A learned potential (PET-OMat) gave DFT its first guess."]}, "run_times": {"this_property": ["The learned potential PET-OMat, relaxations of a supercell with an antisite pair (78 atoms, 5 defect positions): 1.9 min on 16 vCPUs (AMD EPYC).", "r²SCAN relaxation in a fixed cell, 4 runs (78 atoms, 8 k-points): from 54 s (9 steps) to 73 s (8 steps) on 16 vCPUs (Intel Xeon), summing to 4.3 min.", "r²SCAN single point, 8 runs (78 atoms): from 32 s (8 k-points, spin-polarised) to 1.7 min (3×3×3 k-mesh) on 16 vCPUs, summing to 8.0 min.", "r²SCAN single point, 2 runs (13 atoms): 4 s (48 k-points) and 12 s (162 k-points) on 4 vCPUs.", "Together these used 3.8 vCPU-hours.", "Its runs, timed or not, include those on the perfect crystal."]}}